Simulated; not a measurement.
{"formula": "FrKMnBr4", "space_group": "P2_1/m", "property": "altermagnetism and spin splitting", "method": {"name": "r²SCAN+U+rVV10 (U = 1.7 eV on Mn)", "program": "dft", "known_error": "Its classing of a given order agreed with a second analysis for all 137 antiferromagnets in our tests, so it is as sure as the calculated order and structure."}, "notes": ["These values belong to the calculated collinear order, which may well not be the real one, and another order would have others.", "In the calculated order, spins are opposed in all of the Mn–Mn pairs at 6.13 Å and in none at 6.72 Å. The real crystal's pattern can be another.", "The values leave out spin–orbit coupling.", "The remaining notes are on the crystal's structure and ground state.", "Nearly all the compounds of Fr from which the hull is built are copies of like elements' compounds, so a missing competing phase is likelier than usual.", "In our tests on five chlorides and bromides, the gap in r²SCAN with a U was up to 1.5 eV too narrow.", "r²SCAN+U+rVV10 can choose the wrong magnetic order, or give one to a crystal that really has none."], "caution": "The crystal's structure or ground state is in some doubt; see the notes after the results.", "structure": {"cell": {"a": 6.721, "b": 7.623, "c": 10.629, "beta": 113.78}, "sites": [["Fr", "2e", 0.1845, 0.25, 0.4114], ["K", "2e", 0.3091, 0.25, 0.9676], ["Mn", "2e", 0.6741, 0.25, 0.7925], ["Br", "2e", 0.8809, 0.25, 0.6455], ["Br", "2e", 0.8879, 0.25, 0.0469], ["Br", "4f", 0.5669, 0.0127, 0.2556]], "relaxed_in": "r²SCAN+U+rVV10 (U = 1.7 eV on Mn)", "starting_structure": "a guess, made by putting other elements into another crystal's structure, with its cell estimated from like compounds, by learned potentials and a fit to DFT's volumes"}, "values": {"is_altermagnet": false, "largest_spin_moment_within_a_sphere_μB": 4.37}, "ground_state": {"method": "r²SCAN+U+rVV10", "program": "dft", "energy_above_hull_meV_per_atom": 44, "magnetic_order": "antiferromagnetic"}, "notes_on_the_results": {"notes": ["It isn't an altermagnet, since an inversion takes one spin's atoms to the other's, which makes the two spins' bands the same at every k-point. None of the orders that were searched is one.", "The remaining notes are on the crystal's structure and ground state.", "The crystal's relaxation moved far from the starting structure."]}}